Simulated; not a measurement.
{"formula": "NbSe2", "space_group": "P6_3/mmc", "property": "a calculation that gave no result", "of": {"calculation": "the phonons' Boltzmann equation", "settings": {"functional": "r2SCAN", "temperature": 300, "grain": 100}}, "method": {"name": "the phonons' Boltzmann equation, for the crystal as relaxed in r²SCAN+rVV10", "program": "dft"}, "notes": ["The remaining notes are on the crystal's structure and ground state.", "r²SCAN+rVV10 can give a metal moments that are too large, or that the real one lacks, and can choose the wrong order."], "caution": "The crystal's structure or ground state is in some doubt; see the notes after the results.", "structure": {"cell": {"a": 3.472, "c": 12.994}, "sites": [["Nb", "2c", "1/3", "2/3", 0.25], ["Se", "4f", "1/3", "2/3", 0.6216]], "relaxed_in": "r²SCAN+rVV10", "starting_structure": "a calculated one from the Materials Project"}, "ground_state": {"method": "r²SCAN+rVV10", "program": "dft", "energy_above_hull_meV_per_atom": 0, "magnetic_order": "ferromagnetic", "kind_of_order_is_decided_in_this_method": false}, "notes_on_the_results": {"notes": ["The conductivity isn't settled, since in 9 of the 46 pairs of displaced supercells the electrons settled with other magnetic moments than the crystal's at rest. The supercells have other k-points and another smearing than the ground state, which can change a metal's moments too.", "The remaining notes are on the crystal's structure and ground state.", "The magnetic order is undecided, since the lowest states are too close to rank with confidence."]}, "run_times": {"this_calculation": ["Drawing of randomly displaced supercells: 1 s on 4 vCPUs (AMD EPYC).", "r²SCAN+rVV10 single point, 96 runs (spin-polarised): from 11 s (18 atoms, 32 k-points) to 98 s (30 atoms, 72 k-points) on 16 vCPUs, summing to 61 min.", "Together these used 16 vCPU-hours."]}}